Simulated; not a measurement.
{"formula": "Ba2OS", "space_group": "Pmn2_1", "property": "second-order optical susceptibility", "method": {"name": "r²SCAN perturbation theory to third order, for the electrons at low frequency with the ions held, on the structure from r²SCAN+rVV10", "program": "The DFT code, with our own scripts for the figures over directions", "known_error": "In our tests on 17 crystals with gaps over 1.5 eV in r²SCAN, a main entry was typically 15% from the one measured with infrared light and at worst 3 times it, in NaNO₂, and small entries were far rougher."}, "notes": ["The response has local fields but no excitons, and keeps r²SCAN's own gap, which is about 2.6 eV on its k-mesh, though a mesh can miss the band edges.", "d is half of χ⁽²⁾, in Voigt's notation with x, y and z along a, b and c. Symmetry, and Kleinman's at low frequency, gives the entries that aren't listed, and all change sign in the inverted crystal.", "A powder's d is Kurtz and Perry's root mean square over orientations, which ignores phase matching. The largest d is a size, without its sign.", "The remaining notes are on the crystal's structure and ground state.", "The gap in r²SCAN+rVV10 is typically 20 to 30% too narrow, by our tests."], "structure": {"cell": {"a": 4.083, "b": 8.37, "c": 6.304}, "sites": [["Ba", "2a", 0, 0.0867, 0], ["Ba", "2a", 0, 0.6505, 0.0547], ["O", "2a", 0, 0.1193, 0.5964], ["S", "2a", 0, 0.6364, 0.5616]], "relaxed_in": "r²SCAN+rVV10", "starting_structure": "a calculated one from the Open Quantum Materials Database"}, "values": {"powder_d_pm_per_V": 5.58, "largest_d_with_pump_and_harmonic_polarised_alike_pm_per_V": 12.9, "light_polarised_for_that_d": "along c", "d_pm_per_V": {"d33": -12.9, "d31": 4.07, "d32": 3.14}, "refractive_indices_for_light_polarised": {"along a": 2.06, "along b": 2.072, "along c": 2.07}, "miller_ratio_pm_per_V": 0.159}, "ground_state": {"method": "r²SCAN+rVV10", "program": "dft", "energy_above_hull_meV_per_atom": 78, "magnetic_order": "none"}, "notes_on_the_results": {"notes": ["Miller's ratio is the powder's d over the cube of the mean linear susceptibility. The run bounds its own numerical error at 0.01 pm/V in an entry of d."]}, "run_times": {"this_property": ["r²SCAN DFPT Raman tensors and χ⁽²⁾ with their ground state (8 atoms, 72 k-points, 350-point k-mesh for the density and further k-points of its own for the field's response): 1.8 min on 16 vCPUs (Intel Xeon)."]}}